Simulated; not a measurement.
{"formula": "LiOH·H2O", "space_group": "C2/m", "property": "refractive index and optical absorption", "method": {"name": "r²SCAN+rVV10 by independent particles, moved to HSE06's gap, without excitons, local fields, phonons or spin–orbit coupling", "program": "dft", "known_error": "In our tests on 54 crystals with direct gaps over 1.2 eV, it missed the refractive index measured below the gap by 3% on average, while Abbe numbers were about a quarter too high, and absorption near the edge was often only half the measured."}, "notes": ["Local fields would lower the index and the absorption most for light polarised perpendicular to its chains.", "The onsets share the error of HSE06's gap. In our tests on 19 crystals other than halides to which it gave over 6 eV, HSE06 missed the measured gap, mostly an edge of absorption, by 0.65 eV on average, and was usually too narrow.", "The remaining notes are on the crystal's structure and ground state.", "The gap in r²SCAN+rVV10 is typically 20 to 30% too narrow, by our tests."], "caution": "The crystal's structure or ground state is in some doubt; see the notes after the results.", "structure": {"cell": {"a": 7.25, "b": 8.207, "c": 3.127, "beta": 109.19}, "sites": [["Li", "4g", 0, 0.1524, 0], ["O", "4h", 0, 0.2935, 0.5], ["O", "4i", 0.2158, 0, 0.0976], ["H", "4i", 0.2395, 0, 0.8108], ["H", "8j", 0.1127, 0.3687, 0.6457]], "relaxed_in": "r²SCAN+rVV10", "starting_structure": "a calculated one from the Materials Project"}, "values": {"refractive_index_at_long_wavelengths": 1.49, "electronic_permittivity": 2.21, "refractive_index_at_589_nm": 1.5, "refractive_index_at_589_nm_by_polarisation": {"at 25° from c": 1.46, "along b": 1.49, "at 44° from a": 1.53}, "birefringence_at_long_wavelengths": 0.059, "birefringence_at_589_nm": 0.062, "abbe_number": 77, "onset_of_direct_absorption_at_1_per_μm_eV": 7.01, "onset_above_band_gap_eV": 0.2, "onset_of_direct_absorption_at_10_per_μm_eV": 7.91, "direct_absorption_at_589_nm_per_μm": 0, "efficiency_of_an_ideal_solar_cell_0.5_μm_thick_by_direct_absorption_percent": 0.0}, "measured": ["Measured: refractive index 1.46 (monoclinic, at 589 nm, least principal value, 298 K)."], "ground_state": {"method": "r²SCAN+rVV10", "program": "dft", "energy_above_hull_meV_per_atom": 0, "magnetic_order": "none"}, "notes_on_the_results": {"notes": ["Every transition is moved up by 1.32 eV, which makes the least direct gap 6.97 eV, as in HSE06. The band gap in HSE06 is 6.80 eV, and without phonons nothing is absorbed between the two.", "The transition across r²SCAN+rVV10's least direct gap, at Γ, is allowed: its Kane energy 2|p|²/m is 1.86 eV, as a mean over polarisations.", "Some polarisation reaches 1 per μm at 6.97 eV, and at 7.75 eV all of them do, a spread of 0.78 eV. The first polarisation lies at 39° from a and the last at 18° from c, 88° apart.", "Up to 14 eV, the mean ε₂, smoothed, has peaks of 1.7 at 11.6 eV and 1.7 at 13.8 eV.", "The remaining notes are on the crystal's structure and ground state.", "Learned potentials relaxed some other structures of this formula and put them higher, and DFT didn't calculate them, so one may still be lower."]}, "run_times": {"this_property": ["HSE06 single point with band energies (12 atoms, 81 k-points, bands at 6 k-points): 11 s on 16 vCPUs (AMD EPYC).", "r²SCAN+rVV10 single point with independent-particle optics, 2 runs (12 atoms, 200 k-points): 11 s (1 k-point for the optics, 20 empty bands) and 1.8 min (27 empty bands) on 4 vCPUs (AMD EPYC).", "Together these used 11 vCPU-minutes."]}}